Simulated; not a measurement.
{"conductor": "CuAl2 (θ phase)", "space_group": "I4/mcm (140)", "shape": "a free-standing wire along [100]", "atoms_in_the_bare_cut's_repeat": "Al4Cu2", "nominal_diameter_nm_at_r²SCAN's_lattice": 0.43, "series": ["The wires of CuAl2 (θ phase) along [100]"], "about": "The ballistic conductance counts the channels that are open along the current, with the atoms at rest. It's the most that this perfect periodic structure could pass, with ideal contacts, and isn't a resistivity: a real line conducts far less once it's longer than a mean free path, and roughness can scatter its surface's states most.", "method": "Plane-wave PAW DFT in VASP, in r²SCAN, PBEsol and RPBE, at 450 eV, with the datasets Al and Cu, about 11 Å of vacuum and no dipole correction. The structure is r²SCAN's, and in PBEsol and RPBE it's scaled evenly to that method's own bulk volume, without being relaxed again. The self-consistent run, which gives the work function, has a Gaussian smearing of 0.06 eV, and k-points that span 150 Å or more. In its fixed potential we took the bands and their slopes at 71 k-points in r²SCAN, on a mesh that is 11 times as fine near the Fermi level. Our own script then continued each level linearly across its cell of that mesh, found the chemical potential at 300 K, and averaged the number of open channels over the electrons' energies. The bulk's values are calculated likewise, along the same direction. The nominal diameter and cross-section are those of a cylinder that holds the conductor's atoms at the bulk's mean volume for an atom. The excess energy is at 0 K, over as much of the bulk crystal as its atoms make. 1 fΩ m² is 10⁻¹⁵ Ω m², and one quantum is 77.5 µS.", "structure_found_by": "Of the round cuts of about this diameter through the crystal, we took the one that breaks the fewest bonds for its girth and keeps near the formula, by a count of bonds and not by DFT. It keeps r²SCAN's bulk lattice along its axis, in the shortest repeat. PBEsol relaxed all its atoms, both as cut and from a shaken start with no symmetry. The shaken one ended no lower, to within 4 meV, so r²SCAN then relaxed the other. Longer repeats and other packings weren't searched, so it needn't be the lowest form, and a real wire might reconstruct or break up. r²SCAN's relaxation has 0.1 eV of smearing, and k-points that span 120 Å or more. With those it also tried a start with parallel moments and one with mixed signs. No moment of 0.1 μB stayed that lowers the cell by 3 meV, so the final runs start with no spin. r²SCAN was also searched again with its final run's settings, from parallel and mixed moments, and the lowest settled state is taken if it's over 3 meV lower, in that method alone and with no further relaxation.", "tests": "Our sums gave free electrons' exact conductance within 1% in one, two and three dimensions, but they can miscount at a node or a small gap, usually upwards, unless the mesh there is very fine. Several metals' bulk conductances are within about 1% of those that a second code, our DFT code, gave by another method, and CoSi's and CuAl2's within 3%. A finer mesh moved most tested bulks' by at most about 1%. In six wires, of Cu, Ru, Mo, NiAl, CoSi and NbAs, a cutoff of 600 eV, 5 Å more vacuum or denser k-points in the self-consistent run moved r²SCAN's conductance by at most 1.3%, its excess energy by 0.2% and its work function by 0.09 eV (2%). Two other settings matter more. ", "lab_check": "The conductance hasn't been checked against measurements. The work functions missed our check, on 24 clean faces of ten elements, in films of 1.5 nm or more, against Derry, Kern and Worth's recommended values (as arXiv:1902.07811 quotes them). On average r²SCAN's were 0.28 eV (5.9%) off, PBEsol's 0.20 eV (4.2%) and RPBE's 0.41 eV (8.7%), mostly too low, where our mark was 5%. Their changes between faces were 38 to 43% off, against a mark of 35%, though about 89% had the right sign.", "doubts": ["Some of these results are doubtful; see the notes after them."], "results": {"r²SCAN": {"ballistic_conductance_along": {"[100]": {"in_quanta_of_2e2_over_h": 2.01, "per_area_of_the_cross_section_per_fOhm_m2": 1.08, "the_bulk's_per_fOhm_m2": 0.928, "over_the_bulk's": 1.17, "quanta_with_the_chemical_potential_shifted_by_eV": {"-0.2": 3.78, "-0.1": 2.32, "+0.1": 2.0, "+0.2": 2.0}, "conductivity_over_the_bulk's_if_all_states_had_one_lifetime": 1.05}}, "the_bulk's_density_of_states": 0.309, "work_function_eV": 4.44, "excess_energy_eV_per_atom": 1.333, "excess_energy_per_nominal_surface_J_m2": 1.59}, "PBEsol": {"lengths_scaled_by": 1.0025, "ballistic_conductance_along": {"[100]": {"in_quanta_of_2e2_over_h": 2.04, "per_area_of_the_cross_section_per_fOhm_m2": 1.09, "the_bulk's_per_fOhm_m2": 0.954, "over_the_bulk's": 1.14, "quanta_with_the_chemical_potential_shifted_by_eV": {"-0.2": 3.84, "-0.1": 2.9, "+0.1": 2.0, "+0.2": 2.0}, "conductivity_over_the_bulk's_if_all_states_had_one_lifetime": 0.943}}, "density_of_states_at_the_chemical_potential_per_eV_and_atom_of_the_conductor": 0.337, "the_bulk's_density_of_states": 0.327, "work_function_eV": 4.39, "excess_energy_eV_per_atom": 1.387, "excess_energy_per_nominal_surface_J_m2": 1.65}, "RPBE": {"lengths_scaled_by": 1.0202, "ballistic_conductance_along": {"[100]": {"in_quanta_of_2e2_over_h": 2.01, "per_area_of_the_cross_section_per_fOhm_m2": 1.04, "the_bulk's_per_fOhm_m2": 0.943, "over_the_bulk's": 1.1, "quanta_with_the_chemical_potential_shifted_by_eV": {"-0.2": 3.77, "-0.1": 2.37, "+0.1": 2.0, "+0.2": 2.0}, "conductivity_over_the_bulk's_if_all_states_had_one_lifetime": 0.912}}, "density_of_states_at_the_chemical_potential_per_eV_and_atom_of_the_conductor": 0.317, "the_bulk's_density_of_states": 0.335, "work_function_eV": 4.26, "excess_energy_eV_per_atom": 1.087, "excess_energy_per_nominal_surface_J_m2": 1.25}}, "agreement_on_the_conductance_per_area": {"[100]": {"range_across_methods_as_percent_of_their_mean": 5, "it_is": "above the bulk's in every method"}}, "inside_the_wire": {"about": "In r²SCAN. The shares of the conductance along [100] weigh each state by its projections on the atoms' spheres, which favour d orbitals.", "a_bond_joins_atoms_of_the_ideal_cut_within_A": 3.06, "percent_of_the_bulk's_bonds_lost": 58, "mean_change_in_a_bond's_length_percent": -0.8, "widest_distance_across_between_nuclei_A": 3.2, "percent_of_atoms_that_lost_a_bond": 100, "percent_of_the_conductance_on_those": 100}, "structure_in_r²SCAN": {"repeat_A": [[5.995, 0.0, 0.0]], "currents'_directions": {"[100]": [1.0, 0.0, 0.0]}, "atoms_A": [["Al", 1.961, 3.775, 5.483], ["Al", 4.034, 3.775, 7.594], ["Cu", 0.0, 4.942, 6.539], ["Cu", 0.0, 2.608, 6.538], ["Al", 1.529, 3.775, 8.127], ["Al", 4.466, 3.776, 4.95]]}, "notes_on_the_results": {"doubts": ["An atom moved by 0.7 Å from the ideal cut, so this has partly rebuilt itself, and may no longer have the named faces or the crystal's packing."]}, "run_times": ["r²SCAN relaxation of a bulk crystal, in VASP, 2 runs (6 atoms): 89 to 274 s each on 16 vCPUs (AMD EPYC).", "r²SCAN bands of a bulk crystal, in VASP (6 atoms): 454 s on 32 vCPUs (AMD EPYC).", "PBEsol relaxation of a bulk crystal, in VASP, 2 runs (6 atoms): 40 to 126 s each on 16 vCPUs (AMD EPYC).", "PBEsol bands of a bulk crystal, in VASP (6 atoms): 163 s on 32 vCPUs (AMD EPYC).", "RPBE relaxation of a bulk crystal, in VASP, 2 runs (6 atoms): 39 to 134 s each on 16 vCPUs (AMD EPYC).", "RPBE bands of a bulk crystal, in VASP (6 atoms): 176 s on 32 vCPUs (Intel Xeon).", "PBEsol relaxation of a wire, in VASP, 2 runs (6 atoms): 49 to 56 s each on 16 vCPUs (AMD EPYC).", "r²SCAN relaxation of a wire, in VASP (6 atoms): 183 s on 16 vCPUs (AMD EPYC).", "r²SCAN single point of a wire, in VASP, 4 runs (6 atoms): 150 to 388 s each on 16 vCPUs (AMD EPYC, Intel Xeon).", "r²SCAN bands of a wire, in VASP (6 atoms): 731 s on 16 vCPUs (Intel Xeon).", "r²SCAN single point of a bulk crystal, in VASP (6 atoms): 1,192 s on 16 vCPUs (AMD EPYC).", "PBEsol bands of a wire, in VASP (6 atoms): 244 s on 16 vCPUs (AMD EPYC).", "PBEsol single point of a bulk crystal, in VASP (6 atoms): 510 s on 16 vCPUs (AMD EPYC).", "RPBE bands of a wire, in VASP (6 atoms): 266 s on 16 vCPUs (AMD EPYC).", "RPBE single point of a bulk crystal, in VASP (6 atoms): 408 s on 16 vCPUs (Intel Xeon)."]}